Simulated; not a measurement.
{"formula": "CsNbO(SO4)2", "space_group": "Pnma", "property": "elastic stiffness", "method": {"name": "r²SCAN, from the stresses under small strains with the atoms relaxed, at 0 K", "program": "dft", "known_error": "In our tests of r²SCAN on semiconductors and insulators without moments, the bulk modulus was typically 6% from the measured one (167 crystals), and the shear modulus 4%, mostly too high (57)."}, "notes": ["The remaining notes are on the crystal's structure and ground state.", "In a wide-gap oxide of Ti, V, Nb, Ta, Mo or W, the gap in r²SCAN is typically 0 to 15% below the measured edge of absorption, by our tests."], "caution": "Some of these results are doubtful; see the notes after them.", "structure": {"cell": {"a": 17.823, "b": 5.216, "c": 8.932}, "sites": [["Cs", "4c", 0.072, 0.25, 0.1535], ["Nb", "4c", 0.3151, 0.25, 0.0597], ["S", "4c", 0.0682, 0.25, 0.6267], ["S", "4c", 0.2979, 0.25, 0.4539], ["O", "4c", 0.0153, 0.25, 0.7485], ["O", "4c", 0.0394, 0.25, 0.477], ["O", "4c", 0.2649, 0.25, 0.3041], ["O", "4c", 0.3471, 0.25, 0.8809], ["O", "4c", 0.3785, 0.25, 0.4598], ["O", "8d", 0.1211, 0.0227, 0.6496], ["O", "8d", 0.2311, 0.5198, 0.0384]], "relaxed_in": "r²SCAN", "starting_structure": "a calculated one from the Materials Project"}, "values": {"bulk_modulus_GPa": null, "shear_modulus_GPa": null, "young_modulus_GPa": null, "poisson_ratio": null, "elastically_stable": null, "elastic_constants_GPa": null, "density_g_per_cm3": 3.47}, "ground_state": {"method": "r²SCAN", "program": "dft", "energy_above_hull_meV_per_atom": 0, "magnetic_order": "none"}, "notes_on_the_results": {"notes": ["A strain of about 1% moves atoms by up to 0.20 Å, too far for the stresses to be taken as linear in it, so there are no reliable elastic constants. The crystal is very soft along that motion, or unstable. Atoms of the site O7, counting that element's sites in the structure's order, move furthest, one of them roughly along [111], under the strain ε₁ = +1%, ε₄ = +1.5% (x along a and y in the plane of a and b).", "A linear fit to the stresses all the same gives, in GPa, C₁₁ = 19.3, C₁₂ = 19.6, C₁₃ = 9.3, C₂₂ = 130, C₂₃ = 15.7, C₃₃ = 41.3, C₄₄ = 11.1, C₅₅ = 8.8, C₆₆ = 13.3 (atoms relaxed under strains of about 1%, x along a and y in the plane of a and b). Hill's mean of those gives a bulk modulus of 24.0 GPa and a shear modulus of 13.8 GPa. These numbers may be far off, and don't count as results."]}, "run_times": {"this_property": ["r²SCAN relaxation in a fixed cell for the elastic constants, 6 runs (52 atoms, 24 k-points): from 83 s (8 steps) to 2.6 min (10 steps) on 16 vCPUs, summing to 10 min."]}}